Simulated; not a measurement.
{"series": "A vacancy on O's site in ordered InGaZnO4, at 3a (0, 0, 0.0973), at each charge, as a scatterer of heat", "what_changes": "the charge", "about": "These values are gathered from the members' own records, and the series may have further members that aren't given here. A pair of members is compared in the methods that have both. The methods disagree on it if two put it in opposite orders, each by more than any stated margin, and it's otherwise too close to tell if one is within that margin. Signs are counted likewise. A percentage is null where the mean size is within the margin. Agreement between methods doesn't show that they're right.", "quantities": [{"quantity": "the thermal resistivity that 1e20 defects per cm³ add at 300 K, in m K/kW", "methods_and_checks": ["Each value is from VASP's force constants in that method, our T-matrix for one defect, and phono3py's Boltzmann equation, with our own sum over the three lowest branches. HSE06 and PBEsol take part of their force constants from r²SCAN, so the three aren't independent. Scattering by free carriers is left out, and for dopants that give them the measured added resistivity is typically four times r²SCAN's. For other impurities r²SCAN's is typically off by a factor of 1.6, either way. Both missed our pass mark of 1.5. Defects nearly always lower the conductivity, so the tally of signs says little here."], "members": [{"member": "a charge of +2", "r²SCAN": 9.6, "HSE06": 8.52, "PBEsol": 9.74}, {"member": "a charge of 0", "r²SCAN": 6.06, "HSE06": 5.99, "PBEsol": 6.68}], "agreement": {"all methods": {"on_each_member's_sign": {"agree": 2, "disagree": 0}, "on_each_pair's_order": {"agree": 1, "disagree": 0}}, "HSE06 against r²SCAN": {"on_each_member's_sign": {"agree": 2, "disagree": 0}, "on_each_pair's_order": {"agree": 1, "disagree": 0}, "mean_difference": -0.575, "mean_absolute_difference_as_percent_of_the_mean_size": 7.3, "mean_absolute_difference_in_changes_between_members_as_percent_of_their_mean_size": 28.5}, "PBEsol against r²SCAN": {"on_each_member's_sign": {"agree": 2, "disagree": 0}, "on_each_pair's_order": {"agree": 1, "disagree": 0}, "mean_difference": 0.38, "mean_absolute_difference_as_percent_of_the_mean_size": 4.9, "mean_absolute_difference_in_changes_between_members_as_percent_of_their_mean_size": 13.6}}}, {"quantity": "the fall in the conductivity, as a mean over directions, at 300 K with 1e20 defects per cm³, in per cent", "methods_and_checks": ["Each value is from VASP's force constants in that method, our T-matrix for one defect, and phono3py's Boltzmann equation, with our own sum over the three lowest branches. HSE06 and PBEsol take part of their force constants from r²SCAN, so the three aren't independent. Scattering by free carriers is left out, and for dopants that give them the measured added resistivity is typically four times r²SCAN's. For other impurities r²SCAN's is typically off by a factor of 1.6, either way. Both missed our pass mark of 1.5. Defects nearly always lower the conductivity, so the tally of signs says little here."], "members": [{"member": "a charge of +2", "r²SCAN": 19.1, "HSE06": 17.8, "PBEsol": 18.5}, {"member": "a charge of 0", "r²SCAN": 13.0, "HSE06": 13.2, "PBEsol": 13.5}], "agreement": {"margin": 1.0, "all methods": {"on_each_member's_sign": {"agree": 2, "disagree": 0}, "on_each_pair's_order": {"agree": 1, "disagree": 0}}, "HSE06 against r²SCAN": {"on_each_member's_sign": {"agree": 2, "disagree": 0}, "on_each_pair's_order": {"agree": 1, "disagree": 0}, "mean_difference": -0.55, "mean_absolute_difference_as_percent_of_the_mean_size": 4.7, "mean_absolute_difference_in_changes_between_members_as_percent_of_their_mean_size": 24.6}, "PBEsol against r²SCAN": {"on_each_member's_sign": {"agree": 2, "disagree": 0}, "on_each_pair's_order": {"agree": 1, "disagree": 0}, "mean_difference": -0.05, "mean_absolute_difference_as_percent_of_the_mean_size": 3.4, "mean_absolute_difference_in_changes_between_members_as_percent_of_their_mean_size": 18.0}}}]}